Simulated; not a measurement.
{"formula": "C9H11Br2NO5", "space_group": "P-1", "property": "refractive index and optical absorption", "method": {"name": "r²SCAN+rVV10 by independent particles, moved to HSE06's gap, without excitons, local fields, phonons or spin–orbit coupling", "program": "dft", "known_error": "In our tests on three crystals of molecules or rare-gas atoms the refractive index was 6 to 9% too high, partly because their relaxed cells are denser than the measured ones."}, "notes": ["The onsets rest on HSE06's gap, which is too narrow in such crystals, and leave out excitons, which lower a real edge and so take back much of that error, or reverse it. In our two tests, that gap lay 0.3 and 0.4 eV above the measured edge of absorption.", "Coordinates of k are in the reciprocal axes of the conventional cell.", "The remaining notes are on the crystal's structure and ground state.", "In a crystal of molecules, the gap in r²SCAN+rVV10 was typically 35 to 45% narrower than by G₀W₀ in our tests."], "structure": {"cell": {"a": 6.574, "b": 7.571, "c": 12.126, "alpha": 87.52, "beta": 81.21, "gamma": 69.87}, "sites": [["C", "2i", 0.0001, 0.2851, 0.1742], ["C", "2i", 0.1123, 0.4549, 0.682], ["C", "2i", 0.1503, 0.5164, 0.7957], ["C", "2i", 0.1973, 0.2412, 0.6825], ["C", "2i", 0.2011, 0.0747, 0.0292], ["C", "2i", 0.2907, 0.4956, 0.5981], ["C", "2i", 0.3974, 0.4903, 0.7744], ["C", "2i", 0.4483, 0.1905, 0.6729], ["C", "2i", 0.4788, 0.3865, 0.6626], ["H", "2i", 0.0564, 0.48, 0.3327], ["H", "2i", 0.1214, 0.426, 0.8646], ["H", "2i", 0.1306, 0.1782, 0.755], ["H", "2i", 0.1428, 0.962, 0.0622], ["H", "2i", 0.2225, 0.0759, 0.9386], ["H", "2i", 0.2673, 0.6448, 0.5891], ["H", "2i", 0.3075, 0.433, 0.5164], ["H", "2i", 0.3548, 0.0588, 0.0583], ["H", "2i", 0.3238, 0.9836, 0.2458], ["H", "2i", 0.3552, 0.6227, 0.3719], ["H", "2i", 0.4675, 0.8881, 0.4041], ["O", "2i", 0.0431, 0.2562, 0.065], ["O", "2i", 0.0748, 0.1688, 0.2431], ["O", "2i", 0.2746, 0.6629, 0.1556], ["O", "2i", 0.4253, 0.3654, 0.9561], ["O", "2i", 0.4815, 0.9142, 0.2329], ["N", "2i", 0.4738, 0.6131, 0.1329], ["Br", "2i", 0.1138, 0.1407, 0.5555], ["Br", "2i", 0.455, 0.7301, 0.7665]], "relaxed_in": "r²SCAN+rVV10", "starting_structure": "a measured one from the Crystallography Open Database"}, "values": {"refractive_index_at_long_wavelengths": 1.71, "electronic_permittivity": 2.91, "refractive_index_at_589_nm": 1.73, "refractive_index_at_589_nm_by_polarisation": {"at 38° from a": 1.7, "at 21° from c": 1.73, "at 17° from b": 1.75}, "birefringence_at_long_wavelengths": 0.045, "birefringence_at_589_nm": 0.052, "abbe_number": 42, "onset_of_direct_absorption_at_1_per_μm_eV": 4.34, "onset_above_band_gap_eV": 0.1, "onset_of_direct_absorption_at_10_per_μm_eV": 6.06, "direct_absorption_at_589_nm_per_μm": 0, "efficiency_of_an_ideal_solar_cell_0.5_μm_thick_by_direct_absorption_percent": 0.0}, "ground_state": {"method": "r²SCAN+rVV10", "program": "dft", "energy_above_hull_meV_per_atom": 372, "magnetic_order": "none"}, "notes_on_the_results": {"notes": ["Every transition is moved up by 1.23 eV, which makes the least direct gap 4.34 eV, as in HSE06. The band gap in HSE06 is 4.25 eV, and without phonons nothing is absorbed between the two.", "The transition across r²SCAN+rVV10's least direct gap, at a point near k = (0.43, 0.07, 0.41), is weak: its Kane energy 2|p|²/m is 0.12 eV, as a mean over polarisations. The first transition at that point whose mean Kane energy is 1 eV or more lies 2.43 eV higher.", "Some polarisation reaches 1 per μm at 4.34 eV, and at 4.97 eV all of them do, a spread of 0.63 eV. The first polarisation lies at 33° from b and the last at 21° from a, 89° apart.", "Up to 11 eV, the mean ε₂, smoothed by 0.1 eV, has 5 peaks, of which the lowest in energy and the most prominent are 0.31 at 4.6 eV, 1.6 at 6.4 eV, 1.6 at 7.6 eV and 1.9 at 8.3 eV."]}, "run_times": {"this_property": ["HSE06 single point with band energies (56 atoms, 12 k-points, bands at 7 k-points): 33 s on 16 vCPUs (AMD EPYC).", "r²SCAN+rVV10 single point with independent-particle optics (56 atoms, 32 k-points, 232 bands, k·p interpolation between the k-points): 39 s on 16 vCPUs (AMD EPYC).", "r²SCAN+rVV10 single point with independent-particle optics (56 atoms, 32 k-points, 1 k-point for the optics, 79 empty bands): 35 s on 16 vCPUs (Intel Xeon).", "Together these used 29 vCPU-minutes."]}}